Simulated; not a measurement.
{"formula": "TmFe6Sn6", "space_group": "P6/mmm", "property": "magnetic moments under pressure", "method": {"name": "r²SCAN, from cells of slightly less and more volume with the shape and atoms relaxed, at 0 K", "program": "our DFT code", "known_error": "In our tests of r²SCAN on three strongly magnetic metals, the net moment's fall with pressure was within 12% of the measured one in two of them, but three times too small in YFe₂, and in 29 crystals whose d ln m/d ln V was 1 or more, another meta-GGA found no magnetic order in half, and typically differed by a factor of two in the rest; none of those tests used our PAW files with 4f in the core."}, "notes": ["The values leave out spin–orbit coupling.", "The remaining notes are on the crystal's structure and ground state.", "Tm is calculated as trivalent, with its 4f electrons held in the core, so their moment and levels are left out. Its PAW file is pslibrary's, regenerated with an added f projector that was set by agreement with VASP.", "r²SCAN puts the magnetic metals Cr, Fe and Co too low in energy beside many of their compounds, so one that has been made can seem unstable, most of all where that element is among its competing phases. r²SCAN puts grey tin, the reference for Sn, about 0.1 eV per atom too far below white tin, the metal (against the real difference in Mehl et al., arXiv:2010.07168). So a metal's formation energy can be about 0.1 eV too high for each Sn atom, as our fit to measured intermetallics also finds, with a wide scatter. That changes its energy above the hull only where elemental Sn is a competing phase.", "The ground state's values with spin–orbit coupling are our DFT code's without it, plus the changes that VASP finds in r²SCAN, since our DFT code can't add it with our PAW files that hold 4f electrons in the core.", "r²SCAN can give a metal moments that are too large, or that the real one lacks, and can choose the wrong order."], "structure": {"cell": {"a": 5.402, "c": 8.936}, "sites": [["Tm", "1a", 0, 0, 0], ["Fe", "6i", 0.5, 0, 0.2469], ["Sn", "2c", "1/3", "2/3", 0], ["Sn", "2d", "1/3", "2/3", 0.5], ["Sn", "2e", 0, 0, 0.3354]], "relaxed_in": "r²SCAN", "starting_structure": "a calculated one from the Materials Project"}, "values": {"log_moment_slope_with_log_volume": 0.75, "hydrostatic_bulk_modulus_GPa": 104}, "ground_state": {"method": "r²SCAN", "program": "our DFT code", "energy_above_hull_meV_per_atom": 61, "magnetic_order_without_4f_moments": "antiferromagnetic"}, "notes_on_the_results": {"notes": ["With 2% less and more volume (steps of 0.02 in ln V), and the shape and atoms relaxed, in the same magnetic order, the pressure changes by +2.18 and −1.97 GPa, which is a bulk modulus of 104 GPa. Each 1% of volume changes a by 0.35% and c by 0.29%.", "The integral of the spin density's size, which is 1.39 μB per atom, changes by −1.52% when squeezed and by +1.48% when stretched, so d ln m/d ln V is 0.75."]}, "run_times": {"this_property": ["Our DFT code, r²SCAN relaxation in a fixed cell, 5 runs (13 atoms, 486 k-points, spin-polarised): from 46 s to 61 s (both of those: 3 steps) on 16 vCPUs (AMD EPYC), summing to 4.4 min."]}}